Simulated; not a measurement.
{"film": "amorphous Sn–Zn oxide (Sn:Zn = 2:1)", "defect": "one added H", "method": "Plane-wave PAW DFT in our DFT code, at the one k-point (¼, ¼, ¼) and at the film's own fixed lattice. r²SCAN found the structures, with the middle of a smooth cutoff at 330 eV in the searches and then at 540 eV. HSE06, DD-PBE0 and HISS are single points at those structures, at 510 eV. DD-PBE0 has 1/ε∞ = 0.261 of exact exchange, by the film's calculated ε∞, and HISS is a double range-separated hybrid. An even number of electrons was relaxed without spin, and then tested for a lower magnetic state in r²SCAN, but in the hybrids only at saddles with a narrow gap. \"HSE06, relaxed\" is no single point, but has each structure converged again in HSE06. At each charge DFT relaxed starting structures about the site, and for a full shell that stayed there a learned potential proposed more. The lowest form at the site was taken, which needn't be the lowest in the cell. Where hops were searched, it then settled, step by step, into any lower minimum that it reaches with its electrons kept, either over less than 0.2 eV or, if that minimum is no hop away, by a way no higher than its lowest hop. Values are for the settled form unless they say otherwise. H was searched throughout one sphere, of radius 3.5 Å about an O, so its forms lie at different places. At +1 it's a hydroxyl. At −1 it was searched as H⁻ on metal, and separately as a hydroxyl beside two electrons that metals trap within 4.2 Å of the H, and a level takes the lower of those in each method unless it says otherwise. That second search mostly began by drawing two metals together as the O between them made way, or by making room for a lone pair on any Sn, Sb or Ge. It had no learned potential, hops or settling, so how fast its form arises is unknown, and charge 0 wasn't started from it. A formation energy has the Fermi level at the conduction edge, counts O from ½O₂ and H from ½H₂ at rest, and has Kumagai and Oba's correction for a charge's images. A level (q/q′) is the Fermi level at which those charges tie. Levels are counted from the same method's conduction edge in the perfect cell, with its atoms at rest, so a negative one is in the gap and a positive one in the band. A hop moves an O or H by over 1.5 Å to another site, or changes what an H is bonded to. It keeps any trapped electrons at every minimum and saddle on its way, and in r²SCAN has a barrier back of at least 0.15 eV. Its barrier is r²SCAN's highest saddle over the start, with no zero-point energy or correction for images. Where it has several, those within 0.1 eV of that one were tested too, and some lower ones, as where its prefactor is large. Its rate adds the waiting time over any of them that lengthens the wait by a quarter or more in some method. An untested one may still be the slowest. A rate is along that one way, and counts no time in any minimum but the start. A hop's end may fall further. A single hop may be undone, so these aren't the activation energies of diffusion. Rates are from harmonic transition-state theory with quantum modes and no thermal expansion, times Skodje and Truhlar's tunnelling factor for a parabolic barrier. A prefactor is one saddle's rate divided by exp(−barrier/kT), so it includes the zero-point energy, which the barrier leaves out. Every method's rate has r²SCAN's prefactor, in which any other mode within 15 cm⁻¹ of zero counts as 15. A site that has no such form, as one that traps nothing, has no value. A hop is a site's lowest of its sort in r²SCAN, even where the defect would sooner ionise. A site has no value where none of that sort was converged, and may have none where its search suggests a lower one, so those that have one needn't be typical. Nor has it one in a method in which the hop is shallow, with a filled level at its start or a counted saddle over the conduction edge or within 0.3 eV of it. Two sites of a cell that give the same values, as where they lead to one form, count once. Each quantity is over the sites that have it in all the methods shown, and a method that lacks over a fifth of its sites isn't shown. Sites are grouped by the metals about the vacant site, the hydroxyl's O or the hydride, and for a level about the O that was taken out.", "film's_making": "The film is modelled by 6 cubic and periodic cells of 152 atoms, with no surface and no hydrogen of their own. They're fully oxidised (Sn at +4, Zn at +2), so no cation dopes them, and they have no carriers. A learned potential cooled each from a melt, at 30 K/ps from 1,900 to 700 K, at no pressure. Its cations began mixed at random, and cells so small can't show whether they would separate. r²SCAN relaxed the cells to zero pressure, though a cube keeps a shear stress, mostly of 1 to 2 GPa, and aged them: it put a vacancy (neutral, and +2) or a proton at each O, or a hydride beside each metal atom, relaxed, undid that and relaxed again, and kept forms that were over 0.04 eV lower with no O–O or metal–metal bond. A wider search can still find lower ones. A sputtered or ALD film isn't made so, and its structure may differ.", "known_errors": {"levels": "A random sample of defects was repeated, across some tens of amorphous oxides of In or Sn with various other cations. At the same structures, 34 r²SCAN levels differed in VASP by 0.03 eV, and 70 formation energies by 0.05 (root mean squares; 2 and 4% of the gap). From each method's conduction edge, 136 levels lay on average 0.53 eV higher in r²SCAN than in the RPA with G₀W₀'s edge, and 0.38 higher in HSE06 (20 and 14% of G₀W₀'s gap). DD-PBE0's and HISS's differed from the RPA's by 2 and 4% of it (root mean squares), though their gaps are 19 and 23% wider. None of those was a one-electron level, or that of a hydroxyl's own search. At 16 sites in ten oxides with other cations than In, Ga and Zn, about 50% more starts were added to r²SCAN's search for a hydroxyl at −1. Fourteen kept their energy within 0.05 eV. One came out 0.09 eV higher, and one 0.74 lower, which lowers its level by about a third of r²SCAN's gap. The following tests are of the same methods in amorphous In–Ga–Zn oxides. At 34 sites r²SCAN's search was repeated with twice the effort and another seed. Of their 60 forms, 49 kept their energy within 0.05 eV. Seven came out lower, by up to 0.4 eV (about 30% of r²SCAN's gap), and four higher, by up to 0.75. Forms in five compositions were relaxed again in cells eight times as large, in r²SCAN at the lower cutoff and with no new search. Some bare vacancies then gave their electrons to the band, and fell by 0.4 to 1.5 eV (30% of r²SCAN's gap or more), so the small cell can hold forms that a film wouldn't. They were all three neutral ones whose filled level lay within 0.3 eV of the conduction edge, three of 13 from there to 0.7, and seven of nine at +1 within 0.6, but none of 13 deeper forms. With electrons kept at the defect, 39 levels moved by 0.05 eV (root mean square; 4% of that gap), and 81 formation energies by 0.06, but 20 others, in which more than five atoms move over 0.5 Å, by 0.18 (15%). Those tests were made before the hydroxyl was searched at −1. With about twice the starts its energy stayed within 0.05 eV at 17 of 24 sites, fell at six, by up to 0.3 eV (about 25% of r²SCAN's gap), and rose at one, by 0.4. A site then also starts from the whole cell's other minima, which lowered about one in eight, by a median of 0.3 eV and up to 1.2. Others may be missed by as much. In cells eight times as large, 20 forms with two electrons trapped beside one H were relaxed again too. Five of the nine whose filled level lay over r²SCAN's conduction edge or within 0.3 eV of it gave them to the band, but none of 11 deeper ones. With their electrons kept, their levels moved by 0.05 eV (root mean square; 3% of r²SCAN's gap). With the hydroxyl, 13 r²SCAN levels differed in VASP by 0.02 eV (2% of the gap), and 11 lay on average 0.57 eV over the RPA's, HSE06's 0.36 over, DD-PBE0's 0.04 under and HISS's 0.06 over (19, 12, 1 and 2% of G₀W₀'s gap). The correction for images puts its whole charge at the H, which by a model of two point charges lowers its level by about 0.02 eV.", "hops": "A random sample of defects was repeated, across some tens of amorphous oxides of In or Sn with various other cations. At the same structures, 55 r²SCAN barriers differed in VASP by 0.04 eV (root mean square; 5% of their mean). Against the RPA at the same structures, 227 barriers differed by 14% of their mean in r²SCAN, 8% in HSE06, 7% in DD-PBE0 and 18% in HISS (root mean squares). On average r²SCAN's were 7% lower, and HISS's 7% higher. The following tests are of the same methods in amorphous In–Ga–Zn oxides, and not in this film. At 34 sites r²SCAN's search was repeated with twice the effort and another seed. Of their 50 lowest barriers, 37 stayed within 0.05 eV. The rest moved by a median of 24%, and three several-fold, mostly as the defect began in another form. At the full cutoff and with opposite finite differences, 12 hops' r²SCAN prefactors moved by 0.08 of a decade (root mean square; 20%), but the harmonic approximation itself wasn't tested. Converged again in cells eight times as large, in r²SCAN at the lower cutoff, 61 barriers moved by 0.10 eV (root mean square; 12% of their mean), and most where the defect rearranges the film widely. Nine more had saddles whose filled level lay over r²SCAN's conduction edge or within 0.3 eV of it, and at least four of those ionised. Even with their electrons kept at the defect, the nine fell by 25% on average (17% in HSE06 at those structures), and two by over 75%. "}, "lab_check": {"levels": "Nothing that this method gives for defects in this film has been checked against measurements. Against six measured amorphous oxides with Sn or Mg, HSE06's gaps were on average 31% too narrow, and HISS's and DD-PBE0's 12 and 15% off (root mean squares). What follows is of the same method in oxides of In, Ga and Zn alone. We found no measured thermodynamic level or formation energy of this defect in an amorphous film, so those and their trends with composition are unchecked. r²SCAN and HSE06 make H a shallow donor in crystalline ZnO, In₂O₃ and β-Ga₂O₃, as H or muonium is observed to be, while DD-PBE0 and HISS put its (+1/−1) level 0.3 eV under β-Ga₂O₃'s conduction edge. In dense amorphous InGaZnO₄ each method makes the lowest H⁺ stabler than the lowest H⁻ up to the conduction edge, in all eight cells, and in HSE06 no neutral atom was stable at any of 58 sites, as measured carriers and muons imply. A hydroxyl beside two trapped electrons, which was searched after that check, is stabler than the cell's lowest H⁺ at the edge in one of them in DD-PBE0 and HISS, and in none in r²SCAN or HSE06. With no bar set, H⁻'s filled level there (at the 50 or so sites where it stood out from the valence band) was on average 27% shallower in HSE06 than a measured state that grows with H but may be OH's, and 3 to 6% deeper in HISS and DD-PBE0. Five of hydrogen's harmonic wavenumbers in crystalline ZnO and In₂O₃ were 5.3% from measured ones in r²SCAN (root mean square, with the stretches' anharmonicity taken out), which just misses our bar of 5%. HSE06's gap of amorphous InGaZnO₄ is 21% under measured ones, and DD-PBE0's and HISS's are 8 to 9% over.", "hops": "Nothing that this method gives for defects in this film has been checked against measurements. Against six measured amorphous oxides with Sn or Mg, HSE06's gaps were on average 31% too narrow, and HISS's and DD-PBE0's 12 and 15% off (root mean squares). What follows is of the same method in oxides of In, Ga and Zn alone. We found no measurement of single hops in a film, or of H⁻'s, so only H⁺'s long-range diffusion was tested. For H⁺ in crystalline In₂O₃, HSE06's diffusivity at 450 °C was 6 times the measured one, within our bar of 30 times, but its activation energy was 44% (0.21 eV) too high, which misses our bar of 25%. In amorphous InGaZnO₄, HSE06's diffusivity (a geometric mean of eight cells) was off from four measured ones by a factor of 12 (from the logarithms' root mean square), within the bar of 30, being about 12 times too low at 100 °C and 19 times too high at 400. Its activation energy was 54% (0.44 eV) over the slope through those four, which misses the bar of 25%, and the other methods' were 46 to 68% over. The search was widened after the first comparison, in which HSE06 had a factor of 14 and 61%. The four are from one study, by way of a later paper's figure, of films rich in H whose ratio we took to be 1:1:1, and don't lie on one line: deuterium's slope up to 200 °C is 0.89 eV, and H's from 300 °C is 1.29. In crystalline ZnO, where we set no bar as measured slopes disagree, HSE06's diffusivity at 300 °C was about 85 times two measured ones, which traps may lower. Models of films' anneals and transistors' drift that were built on like calculations have missed their tests against measurements."}, "density_g/cm³": 6.33, "sites": "12 in 6 cells, each chosen at random, apart from its cell's others", "mean_gap_eV": {"r²SCAN": 1.14, "HSE06": 2.21, "DD-PBE0": 3.02, "HISS": 3.17, "HSE06, relaxed": 2.3}, "sites_that_trap_no_further_electrons_in_r²SCAN,_which_alone_searched_them": 0, "other_sites_by_their_stable_charge_at_the_conduction_edge,_before_any_hop": {"r²SCAN": {"+1": 12}, "HSE06": {"+1": 12}, "HSE06, relaxed": {"+1": 9}}, "sites_whose_lowest_way_out_found_in_r²SCAN_is_to_ionise,_by_charge": {"−1": 8}, "the level (+1/−1) from the conduction edge, in eV": {"sites": 12, "mean": {"r²SCAN": 0.88, "HSE06": 0.73, "DD-PBE0": 0.39, "HISS": 0.43}, "standard_deviation": {"r²SCAN": 0.31, "HSE06": 0.32, "DD-PBE0": 0.33, "HISS": 0.36}, "least": {"r²SCAN": 0.33, "HSE06": 0.13, "DD-PBE0": -0.22, "HISS": -0.29}, "most": {"r²SCAN": 1.26, "HSE06": 1.19, "DD-PBE0": 0.85, "HISS": 0.95}, "note": "At 6 of those 12 sites it rests on a form that is shallow in r²SCAN, with a filled level over the conduction edge or within 0.3 eV of it, and half or more of such forms ionised in a larger cell of an In–Ga–Zn oxide."}, "the level (+1/−1) from the conduction edge once each charge has made the most downhill of its lowest few hops, if any, in eV": {"sites": 10, "mean": {"r²SCAN": 0.93, "HSE06": 0.78, "DD-PBE0": 0.43, "HISS": 0.46, "HSE06, relaxed": 0.71}, "standard_deviation": {"r²SCAN": 0.28, "HSE06": 0.29, "DD-PBE0": 0.3, "HISS": 0.33, "HSE06, relaxed": 0.29}, "least": {"r²SCAN": 0.5, "HSE06": 0.36, "DD-PBE0": 0.01, "HISS": -0.01, "HSE06, relaxed": 0.31}, "most": {"r²SCAN": 1.26, "HSE06": 1.19, "DD-PBE0": 0.85, "HISS": 0.95, "HSE06, relaxed": 1.14}, "note": "At 4 of those 10 sites it rests on a form that is shallow in r²SCAN, with a filled level over the conduction edge or within 0.3 eV of it, and half or more of such forms ionised in a larger cell of an In–Ga–Zn oxide."}, "the formation energy at charge +1, in eV": {"sites": 12, "mean": {"r²SCAN": -1.14, "HSE06": -1.01, "DD-PBE0": -0.66, "HISS": -0.64}, "standard_deviation": {"r²SCAN": 0.15, "HSE06": 0.15, "DD-PBE0": 0.15, "HISS": 0.16}, "least": {"r²SCAN": -1.37, "HSE06": -1.21, "DD-PBE0": -0.87, "HISS": -0.85}, "most": {"r²SCAN": -0.93, "HSE06": -0.77, "DD-PBE0": -0.42, "HISS": -0.39}}, "the formation energy at charge −1, in eV": {"sites": 12, "mean": {"r²SCAN": 0.62, "HSE06": 0.46, "DD-PBE0": 0.12, "HISS": 0.21, "HSE06, relaxed": 0.4}, "standard_deviation": {"r²SCAN": 0.56, "HSE06": 0.59, "DD-PBE0": 0.6, "HISS": 0.68, "HSE06, relaxed": 0.59}, "least": {"r²SCAN": -0.4, "HSE06": -0.72, "DD-PBE0": -1.08, "HISS": -1.23, "HSE06, relaxed": -0.77}, "most": {"r²SCAN": 1.32, "HSE06": 1.31, "DD-PBE0": 0.98, "HISS": 1.22, "HSE06, relaxed": 1.26}, "note": "At 6 of those 12 sites it rests on a form that is shallow in r²SCAN, with a filled level over the conduction edge or within 0.3 eV of it, and half or more of such forms ionised in a larger cell of an In–Ga–Zn oxide."}, "the highest filled Kohn–Sham level with over 8% on H, where that is near or over the valence edge, at charge −1, from the conduction edge, in eV": {"sites": 11, "mean": {"r²SCAN": -0.87, "HSE06": -1.77, "DD-PBE0": -2.56, "HISS": -2.61, "HSE06, relaxed": -1.84}, "standard_deviation": {"r²SCAN": 0.12, "HSE06": 0.13, "DD-PBE0": 0.13, "HISS": 0.13, "HSE06, relaxed": 0.11}, "least": {"r²SCAN": -1.13, "HSE06": -2.05, "DD-PBE0": -2.85, "HISS": -2.92, "HSE06, relaxed": -2.1}, "most": {"r²SCAN": -0.74, "HSE06": -1.64, "DD-PBE0": -2.43, "HISS": -2.48, "HSE06, relaxed": -1.71}, "HSE06's_mean_by_the_metals": {"Sn": "-1.79 at 6 sites", "SnZn": "-1.78 at 4 sites"}, "note": "It leaves out any site whose level is buried in the valence band in one of these methods, and so may be too shallow."}, "the trapped electrons' Kohn–Sham level, where it's the highest filled one, at charge −1, from the conduction edge, in eV": {"sites": 12, "mean": {"r²SCAN": -0.37, "HSE06": -0.95, "DD-PBE0": -1.69, "HISS": -1.5, "HSE06, relaxed": -1.09}, "standard_deviation": {"r²SCAN": 0.48, "HSE06": 0.62, "DD-PBE0": 0.65, "HISS": 0.75, "HSE06, relaxed": 0.53}, "least": {"r²SCAN": -1.02, "HSE06": -1.82, "DD-PBE0": -2.59, "HISS": -2.5, "HSE06, relaxed": -1.9}, "most": {"r²SCAN": 0.36, "HSE06": 0.0, "DD-PBE0": -0.66, "HISS": -0.25, "HSE06, relaxed": -0.34}, "note": "It leaves out any site whose level is buried in the valence band in one of these methods, and so may be too shallow. At 6 of those 12 sites it rests on a form that is shallow in r²SCAN, with a filled level over the conduction edge or within 0.3 eV of it, and half or more of such forms ionised in a larger cell of an In–Ga–Zn oxide."}, "the level (+1/−1) from the conduction edge with H⁻ alone at −1, in eV": {"sites": 12, "mean": {"r²SCAN": 1.37, "HSE06": 1.24, "DD-PBE0": 0.89, "HISS": 0.84}, "standard_deviation": {"r²SCAN": 0.18, "HSE06": 0.19, "DD-PBE0": 0.19, "HISS": 0.21}, "least": {"r²SCAN": 1.14, "HSE06": 0.98, "DD-PBE0": 0.62, "HISS": 0.49}, "most": {"r²SCAN": 1.75, "HSE06": 1.61, "DD-PBE0": 1.26, "HISS": 1.23}}, "the formation energy at charge −1 with H⁻ alone, in eV": {"sites": 12, "mean": {"r²SCAN": 1.6, "HSE06": 1.47, "DD-PBE0": 1.12, "HISS": 1.04, "HSE06, relaxed": 1.43}, "standard_deviation": {"r²SCAN": 0.29, "HSE06": 0.3, "DD-PBE0": 0.31, "HISS": 0.37, "HSE06, relaxed": 0.3}, "least": {"r²SCAN": 1.22, "HSE06": 0.97, "DD-PBE0": 0.6, "HISS": 0.43, "HSE06, relaxed": 0.9}, "most": {"r²SCAN": 2.12, "HSE06": 2.02, "DD-PBE0": 1.67, "HISS": 1.69, "HSE06, relaxed": 1.94}, "HSE06's_mean_by_the_metals": {"Sn": "1.35 at 6 sites", "SnZn": "1.68 at 4 sites"}}, "the energy at charge −1 of the hydroxyl beside trapped electrons, over H⁻'s, in eV": {"sites": 12, "mean": {"r²SCAN": -0.98, "HSE06": -1.02, "DD-PBE0": -1.0, "HISS": -0.83, "HSE06, relaxed": -1.03}, "standard_deviation": {"r²SCAN": 0.57, "HSE06": 0.6, "DD-PBE0": 0.6, "HISS": 0.7, "HSE06, relaxed": 0.59}, "least": {"r²SCAN": -2.39, "HSE06": -2.6, "DD-PBE0": -2.61, "HISS": -2.81, "HSE06, relaxed": -2.6}, "most": {"r²SCAN": -0.3, "HSE06": -0.22, "DD-PBE0": -0.2, "HISS": 0.02, "HSE06, relaxed": -0.22}, "note": "At 6 of those 12 sites it rests on a form that is shallow in r²SCAN, with a filled level over the conduction edge or within 0.3 eV of it, and half or more of such forms ionised in a larger cell of an In–Ga–Zn oxide."}, "the barrier of the lowest hop found at charge +1 (the proton moves to another O), in eV": {"sites": 11, "mean": {"r²SCAN": 0.6, "HSE06": 0.63, "DD-PBE0": 0.63, "HISS": 0.69}, "standard_deviation": {"r²SCAN": 0.15, "HSE06": 0.17, "DD-PBE0": 0.17, "HISS": 0.22}, "least": {"r²SCAN": 0.4, "HSE06": 0.41, "DD-PBE0": 0.43, "HISS": 0.46}, "most": {"r²SCAN": 0.83, "HSE06": 0.85, "DD-PBE0": 0.87, "HISS": 1.14}}, "log10 of the rate per second of the lowest hop found at charge +1 (the proton moves to another O), at 100 °C": {"sites": 11, "mean": {"r²SCAN": 5.9, "HSE06": 5.6, "DD-PBE0": 5.5, "HISS": 4.8}, "standard_deviation": {"r²SCAN": 2.1, "HSE06": 2.2, "DD-PBE0": 2.2, "HISS": 2.5}}, "log10 of the rate per second of the lowest hop found at charge +1 (the proton moves to another O), at 250 °C": {"sites": 11, "mean": {"r²SCAN": 8.0, "HSE06": 7.8, "DD-PBE0": 7.7, "HISS": 7.2}, "standard_deviation": {"r²SCAN": 1.4, "HSE06": 1.5, "DD-PBE0": 1.4, "HISS": 1.6}}, "log10 of the rate per second of the lowest hop found at charge +1 (the proton moves to another O), at 400 °C": {"sites": 11, "mean": {"r²SCAN": 9.1, "HSE06": 9.0, "DD-PBE0": 8.9, "HISS": 8.5}, "standard_deviation": {"r²SCAN": 1.1, "HSE06": 1.1, "DD-PBE0": 1.1, "HISS": 1.1}}, "the barrier of the lowest hop found at charge −1 (H moves among the metals), in eV": {"sites": 10, "mean": {"HSE06": 0.78, "DD-PBE0": 0.79, "HISS": 0.87, "HSE06, relaxed": 0.78}, "standard_deviation": {"HSE06": 0.33, "DD-PBE0": 0.33, "HISS": 0.43, "HSE06, relaxed": 0.32}, "least": {"HSE06": 0.34, "DD-PBE0": 0.33, "HISS": 0.26, "HSE06, relaxed": 0.33}, "most": {"HSE06": 1.28, "DD-PBE0": 1.29, "HISS": 1.52, "HSE06, relaxed": 1.26}, "HSE06's_mean_by_the_metals": {"Sn": "0.72 at 5 sites", "SnZn": "0.76 at 4 sites"}, "note": "In r²SCAN the defect would probably ionise first at 6 of them, and the hop is shallow at 3 of them, where a larger cell would probably lower its barrier."}, "log10 of the rate per second of the lowest hop found at charge −1 (H moves among the metals), at 100 °C": {"sites": 10, "mean": {"HSE06": 2.9, "DD-PBE0": 2.8, "HISS": 1.7, "HSE06, relaxed": 2.9}, "standard_deviation": {"HSE06": 3.5, "DD-PBE0": 3.6, "HISS": 4.7, "HSE06, relaxed": 3.4}}, "log10 of the rate per second of the lowest hop found at charge −1 (H moves among the metals), at 250 °C": {"sites": 10, "mean": {"HSE06": 5.8, "DD-PBE0": 5.7, "HISS": 5.0, "HSE06, relaxed": 5.8}, "standard_deviation": {"HSE06": 2.4, "DD-PBE0": 2.4, "HISS": 3.1, "HSE06, relaxed": 2.3}}, "log10 of the rate per second of the lowest hop found at charge −1 (H moves among the metals), at 400 °C": {"sites": 10, "mean": {"HSE06": 7.4, "DD-PBE0": 7.3, "HISS": 6.8, "HSE06, relaxed": 7.4}, "standard_deviation": {"HSE06": 1.8, "DD-PBE0": 1.8, "HISS": 2.2, "HSE06, relaxed": 1.7}}}